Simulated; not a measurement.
{"formula": "Y3Ni7Cu2", "space_group": "R-3m", "property": "Bader charges", "method": {"name": "r²SCAN, with Bader's analysis of the density", "program": "our DFT code", "known_error": "In our tests on over 100 crystals, our DFT code's and VASP's mean charges of an element differed by 0.01 e in the median, and by about 0.3 e at most, in perchlorates, where our DFT code's match a calculation with all the electrons."}, "notes": ["Sites are numbered by element in the order of the structure's list, and are given only where an element's atoms differ by 0.05 e or more.", "A Bader charge is not an oxidation state: in a salt it's usually smaller, and in an alloy it also counts how the atoms share the space.", "Our own script averages the atoms' charges, and gives any maximum of the density on a bond between two like atoms of a non-metal or metalloid to those atoms.", "Electrons between the atoms, as in an electride, count as an atom's unless the density has a maximum there."], "structure": {"cell": {"a": 4.974, "c": 24.071}, "sites": [["Y", "3a", 0, 0, 0], ["Y", "6c", 0, 0, 0.1392], ["Ni", "3b", 0, 0, 0.5], ["Ni", "18h", 0.1662, 0.8338, 0.2506], ["Cu", "6c", 0, 0, 0.3335]], "relaxed_in": "r²SCAN", "starting_structure": "a calculated one from the Alexandria database"}, "values": {"mean_charges_e": {"Y": 1.58, "Ni": -0.59, "Cu": -0.31}, "charges_of_unlike_sites_e": {"Y1": 1.7, "Y2": 1.52, "Ni1": -0.67, "Ni2": -0.58}, "mean_basin_volumes_Å3": {"Y": 14.4, "Ni": 14.6, "Cu": 13.4}}, "ground_state": {"method": "r²SCAN", "program": "our DFT code", "energy_above_hull_meV_per_atom": 0, "magnetic_order": "none"}, "run_times": {"this_property": ["Our DFT code, r²SCAN single point with Bader charges (12 atoms, 500 k-points): 39 s on 4 vCPUs (AMD EPYC)."]}}